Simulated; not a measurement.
{"formula": "Sr2MgPd3Sn4", "space_group": "P-4m2", "property": "relaxed structure and formation energy", "method": {"name": "r²SCAN", "program": "dft", "known_error": "On alloys and other crystals with few anions or none in our tests, it missed measured formation enthalpies by 0.05 eV per atom and volumes by 1.5% on average. Its competing phases and elements may have used any of our builds. Put on one zero, their energies agreed within 0.13 meV per atom in nine of ten, but about one magnetic run in fifty ended in another state."}, "notes": ["A learned potential took the relaxation's first steps, and DFT finished it. No distortion of lower symmetry was looked for, except any that an order of spins or orbitals brings, so the crystal may be unstable against one.", "The values with spin–orbit coupling rest on a further run, with no atom moved. All the others leave it out.", "The hull is built from a list of measured and predicted phases of these elements, in the same method. Most of those were relaxed by a learned potential and then loosely by DFT, which in a few left the potential's cell as it was.", "In our tests the cohesive energies of 22 transition metals missed by 0.4 eV per atom on average, and a compound carries its elements' errors in proportion.", "The states at the Fermi level are averaged over about 0.1 eV.", "A label such as Pd1 counts that element's sites, in the structure's order.", "Our list of phases has no other structure of this formula, so none was compared.", "r²SCAN puts grey tin, the reference for Sn, about 0.1 eV per atom too far below white tin, the metal (against the real difference in Mehl et al., arXiv:2010.07168). So a metal's formation energy can be about 0.1 eV too high for each Sn atom, as our fit to measured intermetallics also finds, with a wide scatter. That changes its energy above the hull only where elemental Sn is a competing phase."], "values": {"formation_energy_eV_per_atom": -0.67, "energy_above_hull_meV_per_atom": 47, "cohesive_energy_eV_per_atom": 3.73, "band_gap_eV": 0.0, "states_at_fermi_level_per_eV_per_atom": 0.46, "unenhanced_sommerfeld_coefficient_mJ_per_K2_per_mol_of_atoms": 1.09, "density_g_per_cm3": 6.87, "volume_Å3_per_atom": 24.03, "magnetic_order": "none", "formation_energy_with_spin_orbit_eV_per_atom": -0.668, "band_gap_with_spin_orbit_eV": 0.0, "states_at_fermi_level_with_spin_orbit_per_eV_per_atom": 0.46, "dimensions_of_bonding": 3, "is_polar": false, "nearest_neighbours_Å": {"Pd–Sn": 2.67, "Mg–Sn": 2.8, "Sr–Sn": 3.49}, "neighbours": {"Sr": "8 Sn (4 at 3.49 and 4 at 3.64 Å), 6 Pd (4 at 3.53 and 2 at 3.69 Å) and 2 Mg at 3.69 Å", "Mg": "4 Sn at 2.80 Å, 4 Pd at 3.24 Å and 4 Sr at 3.69 Å", "Pd1": "4 Sn at 2.80 Å, 4 Mg at 3.24 Å and 4 Sr at 3.69 Å", "Pd2": "5 Sn (1 at 2.67 and 4 at 2.70 Å) and 4 Sr at 3.53 Å", "Sn1 and Sn2": "4 Pd at 2.70 Å, 4 Sn at 3.24 Å and 4 Sr at 3.64 Å [distorted cuboctahedron]", "Sn3": "3 Pd (1 at 2.67 and 2 at 2.80 Å), 2 Mg at 2.80 Å and 4 Sr at 3.49 Å"}, "lowest_mixture_of_other_formulas": [{"formula": "SrPdSn2", "space_group": "Cmcm", "share_of_atoms": 0.6, "formation_energy_eV_per_atom": -0.716, "structure_is_by_analogy": true}, {"formula": "Mg2Pd3Sn", "space_group": "P-3m1", "share_of_atoms": 0.3, "formation_energy_eV_per_atom": -0.695, "structure_is_from": "Alexandria"}, {"formula": "SrSn", "space_group": "Cmcm", "share_of_atoms": 0.1, "formation_energy_eV_per_atom": -0.795, "structure_is_from": "the Materials Project"}], "energy_above_that_mixture_meV_per_atom": 47}, "structure": {"cell": {"a": 4.588, "c": 11.416}, "sites": [["Sr", "2g", 0, 0.5, 0.2527], ["Mg", "1a", 0, 0, 0], ["Pd", "1b", 0.5, 0.5, 0], ["Pd", "2g", 0, 0.5, 0.6254], ["Sn", "1c", 0.5, 0.5, 0.5], ["Sn", "1d", 0, 0, 0.5], ["Sn", "2g", 0, 0.5, 0.8595]], "relaxed_in": "r²SCAN", "before_relaxation": {"source": "a calculated one from the Alexandria database", "space_group": "P-4m2", "cell": {"a": 4.614, "c": 11.498}, "sites": [["Sr", "2g", 0, 0.5, 0.2519], ["Mg", "1a", 0, 0, 0], ["Pd", "1b", 0.5, 0.5, 0], ["Pd", "2g", 0, 0.5, 0.6267], ["Sn", "1c", 0.5, 0.5, 0.5], ["Sn", "1d", 0, 0, 0.5], ["Sn", "2g", 0, 0.5, 0.8593]]}}, "notes_on_the_results": {"notes": ["The formation energy is relative to fcc Sr (ferromagnetic in r²SCAN, unlike the real metal; the moments lower that metal by about 8 meV per Sr atom), hcp Mg, fcc Pd (ferromagnetic in r²SCAN, unlike the real metal; the moments lower that metal by about 10 meV per Pd atom) and grey Sn.", "No lower state came from starting with parallel or opposed spins."]}, "run_times": {"relaxation_and_ground_state": ["The learned potential PET-MAD, first guess at the structure, which DFT may not use (10 atoms): 16 s on 4 vCPUs (AMD EPYC).", "r²SCAN single point, 10 runs: from 7 s (10 atoms, 128 k-points, light settings) to 26 s (20 atoms, 64 k-points, spin-polarised, light settings) on 4 vCPUs (AMD EPYC), summing to 2.7 min.", "r²SCAN single point (20 atoms, 64 k-points, spin-polarised, light settings): 18 s on 16 vCPUs (AMD EPYC).", "r²SCAN relaxation (10 atoms, 192 k-points, 4 steps): 12 s on 16 vCPUs (AMD EPYC).", "r²SCAN single point with band energies (10 atoms, 196 k-points, bands at 101 k-points): 17 s on 16 vCPUs (AMD EPYC).", "r²SCAN single point with density of states (10 atoms, 147 k-points, 1,176-point k-mesh for the density of states): 10 s on 16 vCPUs (AMD EPYC).", "r²SCAN+SOC single point with density of states (10 atoms, 147 k-points, 1,176-point k-mesh for the density of states): 43 s on 16 vCPUs (AMD EPYC).", "Together these used 39 vCPU-minutes."]}}